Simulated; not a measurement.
{"formula": "La2Ag5Zn5", "space_group": "Pmmm", "property": "orbital make-up of the electronic states", "method": {"name": "r²SCAN, with Löwdin's projections of the states", "program": "our DFT code", "known_error": "In our tests on 61 crystals, our DFT code and VASP agreed within 0.05 eV on a centre and 1 point on a share nine times in ten, but another choice of orbitals often changes a share by 10 to 60% of itself, and typically moves a centre by 0.1 eV, or by 0.3 for an early metal's d and 0.7 for a metal's p."}, "notes": ["Our DFT code projects the states on free atoms' orbitals, made orthogonal by Löwdin's method, and our own script averages over energy, so counts and shares are approximate.", "A shell's centre is the mean energy of the middle 80% of its filled states, over all its element's atoms, and its marks are the means around their 10% and 90% points. Its count includes its share of the bonds, so a formally empty shell has one too.", "In our tests against measurement (in arXiv:1505.05245 and arXiv:2007.11150), r²SCAN put the d states of Zn and Cd 1.6 to 3.2 eV too high.", "Energies are from the Fermi level, and states are counted down to −12 eV, or −17 for La 5d and Zn 3d. A shell may have gaps between its marks, so its centre is a mean and needn't be a level. Weight in a distant band can pull a mark far out, and the centre too.", "Densities of states are of both spins, and are converged to about 5%, except beside narrow peaks and in dips. Those at the Fermi level are averaged over about 0.1 eV, so beside a steep edge they take in its tail.", "The d shell of La is wide enough to take in part of the neighbours' states, so its weight in the filled states and at the Fermi level can be too high.", "The f shell of La is empty in the free atom, so its count is mixed in from other states, and its weight in the filled states and at the Fermi level depends much on the projection."], "caution": "Some of these results are doubtful; see the notes after them.", "structure": {"cell": {"a": 4.509, "b": 5.407, "c": 9.605}, "sites": [["La", "1a", 0, 0, 0], ["La", "1g", 0, 0.5, 0.5], ["Ag", "1d", 0.5, 0, 0.5], ["Ag", "2q", 0, 0, 0.3234], ["Ag", "2r", 0, 0.5, 0.1677], ["Zn", "1f", 0.5, 0.5, 0], ["Zn", "4v", 0.5, 0.2508, 0.2463]], "relaxed_in": "r²SCAN", "starting_structure": "a calculated one from the Alexandria database"}, "values": {"filled_shells": {"La 5d": {"electrons_per_atom": 2.7, "centre_eV": -2.0, "lower_mark_eV": -6.1, "upper_mark_eV": -0.2}, "La 4f": {"electrons_per_atom": 0.1, "centre_eV": -2.2, "lower_mark_eV": -6.0, "upper_mark_eV": -0.1}, "Ag 4d": {"electrons_per_atom": 9.8, "centre_eV": -5.23, "lower_mark_eV": -6.3, "upper_mark_eV": -4.3}, "Zn 3d": {"electrons_per_atom": 10.0, "centre_eV": -7.42, "lower_mark_eV": -7.8, "upper_mark_eV": -6.8}}, "states_at_the_fermi_level_per_eV_per_atom": 0.5, "mean_states_per_eV_per_atom_in_ranges_from_the_fermi_level": {"−1.5 to 0 eV": 0.43, "−0.3 to 0 eV": 0.5, "0 to 0.3 eV": 0.51, "0 to 1.5 eV": 0.4}, "shares_at_the_fermi_level_percent": {"La 5d": 43, "La 4f": 4, "Ag 4d": 4, "Zn 3d": 1, "the rest": 48}, "states_at_the_fermi_level_per_eV_per_atom_of_its_element": {"La 5d": 1.3, "La 4f": 0.13, "Ag 4d": 0.047, "Zn 3d": 0.007}}, "ground_state": {"method": "r²SCAN", "program": "our DFT code", "energy_above_hull_meV_per_atom": 4, "magnetic_order": "none"}, "notes_on_the_results": {"notes": ["Within 1.5 eV of the Fermi level the density of states, per eV and atom and averaged over about 0.1 eV, is highest (0.52) at +0.10 eV. Within 1.5 eV of the Fermi level it is lowest (0.28) at +1.40 eV.", "The rest of the states lies in shells that aren't named, such as most elements' outer s, or in no orbital, as between the atoms. At the Fermi level it is so large that the named shells are a poor description. Most metals' empty p shells aren't projected on, so their neighbours' counts and shares take in part of that weight."]}, "run_times": {"this_property": ["Our DFT code, r²SCAN single point with density of states (12 atoms, 224 k-points, 1,260-point k-mesh for the density of states): 40 s on 16 vCPUs (AMD EPYC)."]}}